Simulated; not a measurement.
{"formula": "HfRuSn", "space_group": "P-62m", "property": "Mössbauer parameters", "of": {"nucleus": "119Sn"}, "method": {"name": "r²SCAN", "program": "dft", "known_error": "In our tests its isomer shifts missed 27 measured ones by 0.12 mm/s on average, and its splittings were typically a quarter off, and too large for tin(II)."}, "notes": ["The parameters are for atoms at rest. Velocities are for the γ ray of 23.87 keV. The splitting has the sign of eQVzz, for the excited level's tabulated quadrupole moment Q of −132 mb (Stone, IAEA, INDC(NDS)-0833, 2021).", "The isomer shift is against CaSnO₃ or SnO₂, from the density at the nucleus by a straight line that is fitted to the measured shifts of 27 sites. How well it ranks similar crystals hasn't been tested.", "Spin–orbit coupling is left out, which can move the gradients at and beside Hf and Sn. In our tests it moved some heavy elements' by next to nothing, and Bi's in Bi₂Se₃ by over half."], "values": {"sites": {"Sn": {"isomer_shift_mm_per_s": 1.48, "quadrupole_splitting_mm_per_s": -1.37, "Vzz_1e21_V_per_m2": 16.5, "asymmetry": 0.08, "Vzz_axis": "along c"}}}, "structure": {"cell": {"a": 7.613, "c": 3.298}, "sites": [["Hf", "3f", 0.388, 0, 0], ["Ru", "1a", 0, 0, 0], ["Ru", "2d", "1/3", "2/3", 0.5], ["Sn", "3g", 0.7191, 0, 0.5]], "relaxed_in": "r²SCAN", "starting_structure": "a calculated one from the Alexandria database"}, "ground_state": {"method": "r²SCAN", "program": "dft", "energy_above_hull_meV_per_atom": 35, "magnetic_order": "none"}, "notes_on_the_results": {"notes": ["By Löwdin's projections, Sn's valence shell holds 1.25 s and 2.92 p electrons, of which the p orbital along the axis of Vzz holds 0.85 electrons, and the two across it 1.03 each on average. These counts move charge from anions to cations, so they compare only between sites with like neighbours, and to about 0.03 electron. In our tests an imbalance of under 0.2 electron followed the gradient poorly. In a few test crystals an s electron was worth about +3.6 mm/s of shift, and a p electron −0.4."]}, "run_times": {"this_property": ["r²SCAN single point with electric field gradients (9 atoms, 3,025 k-points): 45 s on 16 vCPUs (Intel Xeon).", "r²SCAN single point with electric field gradients (9 atoms, 1,539 k-points): 70 s on 4 vCPUs (Intel Xeon).", "r²SCAN single point (9 atoms, 735 k-points): 71 s on 4 vCPUs (Intel Xeon).", "Together these used 21 vCPU-minutes."]}}